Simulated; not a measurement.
{"formula": "La4PdSi3", "space_group": "Pmm2", "property": "Bader charges", "method": {"name": "r²SCAN, with Bader's analysis of the density", "program": "our DFT code", "known_error": "In our tests on over 100 crystals, our DFT code's and VASP's mean charges of an element differed by 0.01 e in the median, and by about 0.3 e at most, in perchlorates, where our DFT code's match a calculation with all the electrons."}, "notes": ["Sites are numbered by element in the order of the structure's list, and are given only where an element's atoms differ by 0.05 e or more.", "A Bader charge is not an oxidation state: in a salt it's usually smaller, and in an alloy it also counts how the atoms share the space.", "Our own script averages the atoms' charges, and gives any maximum of the density on a bond between two like atoms of a non-metal or metalloid to those atoms.", "Electrons between the atoms, as in an electride, count as an atom's unless the density has a maximum there."], "caution": "The crystal's structure or ground state is in some doubt; see the notes after the results.", "structure": {"cell": {"a": 4.117, "b": 4.446, "c": 11.428}, "sites": [["La", "1a", 0, 0, 0], ["La", "1b", 0, 0.5, 0.497], ["La", "1c", 0.5, 0, 0.284], ["La", "1d", 0.5, 0.5, 0.7764], ["Pd", "1a", 0, 0, 0.708], ["Si", "1b", 0, 0.5, 0.205], ["Si", "1c", 0.5, 0, 0.5726], ["Si", "1d", 0.5, 0.5, 0.0771]], "relaxed_in": "r²SCAN", "starting_structure": "a calculated one from the Alexandria database"}, "values": {"mean_charges_e": {"La": 1.26, "Pd": -1.41, "Si": -1.22}, "charges_of_unlike_sites_e": {"La1": 1.26, "La2": 1.28, "La3": 1.23, "La4": 1.29}, "mean_basin_volumes_Å3": {"La": 25.4, "Pd": 27.7, "Si": 26.7}}, "ground_state": {"method": "r²SCAN", "program": "our DFT code", "energy_above_hull_meV_per_atom": 53, "magnetic_order": "ferrimagnetic", "kind_of_order_is_decided_in_this_method": false}, "notes_on_the_results": {"notes": ["The remaining notes are on the crystal's structure and ground state.", "The magnetic order is undecided, since the lowest states are too close to rank with confidence. DFT often gives a metal weak moments that the real one lacks, so this one's may not be real."]}, "run_times": {"this_property": ["Our DFT code, r²SCAN single point with Bader charges (8 atoms, 504 k-points, spin-polarised): 58 s on 16 vCPUs (AMD EPYC)."]}}